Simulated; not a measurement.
{"formula": "Cu2MgTiS4", "space_group": "I-42m", "property": "effective masses", "method": {"name": "r²SCAN without spin–orbit coupling or phonons, as the bare bands' conductivity masses, averaged over each edge's carriers at 300 K", "program": "The DFT code and BoltzTraP2 26.3.1"}, "notes": ["A carrier's mass is the harmonic mean over directions.", "The distance to the next band is the least at one k-point, among the states within 0.1 eV of the edge.", "Spin–orbit coupling splits a degenerate valence top, and can make the holes' density-of-states mass lighter.", "Coordinates of k are in the reciprocal axes of the conventional cell.", "The remaining notes are on the crystal's structure and ground state.", "r²SCAN puts Cu's and Ag's filled d levels too high, so such a compound's gap is typically 0.6 to 1.1 eV too narrow, and can close."], "caution": "Some of these results are doubtful; see the notes after them.", "values": {"electron_mass_mₑ": 1.0, "electron_masses_by_direction_mₑ": {"in the ab plane": 1.5, "along c": 0.6}, "electron_density_of_states_mass_mₑ": 1.0, "effective_density_of_conduction_states_at_300_K_per_cm3": 2.6e+19, "conduction_bottom_at": "zone-boundary point k = (0, 0, 1)", "distance_to_the_next_conduction_band_eV": 0.29, "hole_mass_mₑ": 1.9, "hole_masses_by_direction_mₑ": {"in the ab plane": 2.1, "along c": 1.7}, "hole_density_of_states_mass_mₑ": 3.0, "effective_density_of_valence_states_at_300_K_per_cm3": 1.3e+20, "valence_top_at": "zone-boundary point k = (0, 0, 1)", "distance_to_the_next_valence_band_eV": 0.0}, "structure": {"cell": {"a": 5.466, "c": 10.481}, "sites": [["Cu", "4d", 0, 0.5, 0.25], ["Mg", "2a", 0, 0, 0], ["Ti", "2b", 0, 0, 0.5], ["S", "8i", 0.2373, 0.2373, 0.3694]], "relaxed_in": "r²SCAN", "starting_structure": "a calculated one from the Alexandria database"}, "ground_state": {"method": "r²SCAN", "program": "dft", "energy_above_hull_meV_per_atom": 45, "magnetic_order": "none"}, "notes_on_the_results": {"notes": ["Two bands meet at the valence top.", "The gap of these bands, 1.00 eV, is well under HSE06's with spin–orbit coupling, 1.92, so their edges may be other states than the real ones, or have other shapes."], "on_the_method": {"known_error": "These bands' gap is far from HSE06's, which our tests don't cover, and a light band's mass can then be off by a factor of two or more."}}, "run_times": {"this_property": ["r²SCAN single point with band energies, 2 runs (8 atoms, 75 k-points): 12 s (bands at 46 k-points) and 29 s (bands at 177 k-points) on 4 vCPUs (AMD EPYC).", "r²SCAN single point with band energies, 3 runs (8 atoms, 75 k-points): from 12 s (bands at 215 k-points) to 15 s (bands at 320 k-points) on 16 vCPUs (AMD EPYC), summing to 41 s.", "BoltzTraP2, band interpolation and Boltzmann transport (8 atoms, 5 bands, 414 irreducible k-points): 5 s on 4 vCPUs (Intel Xeon).", "Together these used 14 vCPU-minutes."]}}